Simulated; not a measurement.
{"formula": "Zn3WN4", "space_group": "Pmn2_1", "property": "point defect", "of": {"defect": "interstitial H"}, "method": {"name": "HSE06 supercell at one k-point, with the atoms held where r²SCAN left them after a search in PBEsol, and corrected for its size", "program": "VASP 6.6.1, with our DFT code for the band gap and the permittivities, and pydefect 0.10.1 for the correction", "known_error": "Hydrogen's levels were 0.09 eV from measured ones on average in eight semiconductors, though in wide gaps it came out deep where a shallow state is also seen."}, "notes": ["Charges from +1 to −1 were calculated, in a supercell of 64 atoms whose images lie 10.1 Å apart. There, at one mean-value k-point, away from Γ, VASP relaxed twelve defect structures with PBEsol, and then, with r²SCAN, the best at each charge that the defect held. A relaxation stops, often at its first step in the second functional, once it is predicted to gain under 4 meV more in the first or 8 meV in the second, and that gain is counted. One that runs out of steps may have up to 50 meV left. The size correction (after Kumagai and Oba) uses a static permittivity of 11.4 to 13.6 by axis.", "VASP then ran HSE06 on four of the defect's structures and on the perfect cell, with the atoms held. Those are the states that were stable in r²SCAN or might become so, and the hybrid hasn't tested any other charge. The valence-band top is the perfect cell's highest level, moved by r²SCAN's step from its k-point to the true top, and the gap of 3.8 eV is HSE06's by our DFT code. These values leave out spin–orbit coupling, which hardly changes the ground state's gap.", "Only its likeliest places were calculated, so a lower one may have been missed. Only the nearest neighbours are listed, so longer bonds may be left out.", "The remaining notes are on the crystal's structure and ground state.", "The gap in r²SCAN is typically 20 to 30% too narrow, by our tests."], "caution": "Some of these results are doubtful; see the notes after them.", "values": {"host_band_gap_eV": 3.84, "stable_charges": [1, -1], "transition_levels": [{"charges": "+1/-1", "above_valence_band_eV": 2.69, "below_conduction_band_eV": 1.16}]}, "structure": {"cell": {"a": 6.514, "b": 5.634, "c": 5.309}, "sites": [["Zn", "2a", 0, 0.1676, 0], ["Zn", "4b", 0.2487, 0.3324, 0.4993], ["W", "2a", 0, 0.83, 0.5], ["N", "2a", 0, 0.1433, 0.6163], ["N", "2a", 0, 0.8292, 0.1498], ["N", "4b", 0.2366, 0.6735, 0.6159]], "relaxed_in": "r²SCAN", "starting_structure": "a calculated one from the Materials Project"}, "ground_state": {"method": "r²SCAN", "program": "our DFT code", "energy_above_hull_meV_per_atom": 0, "magnetic_order": "none"}, "notes_on_the_results": {"notes": ["As the Fermi level rises through the gap, the defect's charge goes from +1 to −1. (+1/−1) lies 2.69 eV above the valence-band top and 1.16 eV below the conduction-band bottom. It takes more than one electron at once (negative U), and there the charge 0 lies 0.47 eV higher.", "Counting from the valence-band top, the study from r²SCAN's energies, in the same gap, has (+1/−1) at 2.60 eV.", "At a charge of +1, it has 1 N at 1.03 Å, and one Zn atom has moved 0.8 Å away from it. At a charge of −1, it has 1 W at 1.87 Å and 2 Zn at 1.88 Å.", "HSE06 often makes so wide a gap too narrow, by a few tenths of an eV or, in the widest, by over 2 eV, so levels may lie further from one edge or both than is given, and one just inside the true gap may be missed."]}, "run_times": {"this_property": ["Our DFT code, r²SCAN single point (16 atoms, 48 k-points): 11 s on 4 vCPUs (AMD EPYC).", "Our DFT code, HSE06 single point with band energies (16 atoms, 54 k-points, bands at 6 k-points): 1.8 min on 16 vCPUs (AMD EPYC).", "Our DFT code, r²SCAN single point with band energies (16 atoms, 108 k-points, bands at 4 k-points): 21 s on 4 vCPUs (AMD EPYC).", "Our DFT code, r²SCAN DFPT Γ-point phonons, permittivity and Born charges with their ground state (16 atoms, 48 k-points, further k-points of its own for the field's response): 45 s on 16 vCPUs (AMD EPYC).", "pydefect, finite-size charge corrections, 19 runs: 2 to 4 s each on 4 vCPUs, summing to 48 s.", "Its runs, timed or not, include those on the perfect crystal, and the semilocal search for the defect's structures."]}}